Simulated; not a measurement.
{"formula": "Mn12Zn4CN3", "space_group": "P4/mmm", "property": "electric field gradients and quadrupole couplings", "method": {"name": "r²SCAN", "program": "dft", "known_error": "In our tests on 74 crystals, none a known magnet or with a U, 83 quadrupole couplings lay typically 10% from the measured ones, but small ones can be far off, and in four salts with nearly degenerate d orbitals Fe's Mössbauer splittings were mostly 1.6 to 3 times too large."}, "notes": ["The gradients are for atoms at rest. Vzz is the tensor's principal value of largest size. A coupling is the size of eQVzz/h, for the isotope's tabulated quadrupole moment Q (Stone, IAEA, INDC(NDS)-0833, 2021). A site's number counts its element's sites in the structure's order.", "The gradients are those of the magnetic state, whose order, uneven filling of the orbitals or slight distortion can give a site a gradient or an asymmetry that the structure's symmetry forbids. Where it makes a site's atoms differ, the largest is given. An NQR line leaves out the hyperfine field of that order, which would split it.", "The remaining notes are on the crystal's structure and ground state.", "r²SCAN can give a metal moments that are too large, or that the real one lacks, and can choose the wrong order.", "r²SCAN's large moments on Mn made several metals' volumes over 5% too large in our tests."], "caution": "The crystal's structure or ground state is in some doubt; see the notes after the results.", "structure": {"cell": {"a": 3.982, "c": 15.638}, "sites": [["Mn", "2e", 0, 0.5, 0.5], ["Mn", "2f", 0, 0.5, 0], ["Mn", "2g", 0, 0, 0.1256], ["Mn", "2g", 0, 0, 0.3749], ["Mn", "4i", 0, 0.5, 0.2466], ["Zn", "2h", 0.5, 0.5, 0.1194], ["Zn", "2h", 0.5, 0.5, 0.3748], ["C", "1a", 0, 0, 0], ["N", "1b", 0, 0, 0.5], ["N", "2g", 0, 0, 0.2485]], "relaxed_in": "r²SCAN", "starting_structure": "a calculated one from the Materials Project"}, "values": {"sites": {"Mn1": {"Vzz_1e21_V_per_m2": -6.01, "asymmetry": 0.18, "Vzz_axis": "at right angles to c (towards a neighbouring N)", "isotope": "55Mn", "quadrupole_coupling_size_MHz": 47.9, "highest_NQR_line_MHz": 14.3}, "Mn2": {"Vzz_1e21_V_per_m2": -8.88, "asymmetry": 0.01, "Vzz_axis": "at right angles to c (towards a neighbouring C)", "isotope": "55Mn", "quadrupole_coupling_size_MHz": 70.9, "highest_NQR_line_MHz": 21.3}, "Mn3": {"Vzz_1e21_V_per_m2": -8.9, "asymmetry": 0.0, "Vzz_axis": "along c (along its bonds to C and N)", "isotope": "55Mn", "quadrupole_coupling_size_MHz": 71.0, "highest_NQR_line_MHz": 21.3}, "Mn4": {"Vzz_1e21_V_per_m2": -6.27, "asymmetry": 0.0, "Vzz_axis": "along c (towards a neighbouring N)", "isotope": "55Mn", "quadrupole_coupling_size_MHz": 50.0, "highest_NQR_line_MHz": 15.0}, "Mn5": {"Vzz_1e21_V_per_m2": -6.45, "asymmetry": 0.14, "Vzz_axis": "at right angles to c (towards a neighbouring N)", "isotope": "55Mn", "quadrupole_coupling_size_MHz": 51.5, "highest_NQR_line_MHz": 15.4}, "Zn1": {"Vzz_1e21_V_per_m2": 1.18, "asymmetry": 0.0, "isotope": "67Zn", "quadrupole_coupling_size_MHz": 3.48, "highest_NQR_line_MHz": 1.04}, "Zn2": {"Vzz_1e21_V_per_m2": 0.24, "asymmetry": 0.0, "isotope": "67Zn", "quadrupole_coupling_size_MHz": 0.71, "highest_NQR_line_MHz": 0.213}, "C": {"Vzz_1e21_V_per_m2": -0.11, "asymmetry": 0.0}, "N1": {"Vzz_1e21_V_per_m2": -0.07, "asymmetry": 0.0, "isotope": "14N", "quadrupole_coupling_size_MHz": 0.033, "highest_NQR_line_MHz": 0.025}, "N2": {"Vzz_1e21_V_per_m2": -0.92, "asymmetry": 0.0, "isotope": "14N", "quadrupole_coupling_size_MHz": 0.457, "highest_NQR_line_MHz": 0.342}}}, "ground_state": {"method": "r²SCAN", "program": "dft", "energy_above_hull_meV_per_atom": 0, "magnetic_order": "ferrimagnetic", "kind_of_order_is_decided_in_this_method": false}, "notes_on_the_results": {"notes": ["By Löwdin's projections, Mn2's d orbitals hold 5.74 electrons, and dxy + dx²−y² − (dxz + dyz)/2 − dz² is +0.05, with z along the axis of Vzz; Mn3's d orbitals hold 5.71 electrons, and dxy + dx²−y² − (dxz + dyz)/2 − dz² is +0.09, with z along the axis of Vzz; Mn5's d orbitals hold 5.67 electrons, and dxy + dx²−y² − (dxz + dyz)/2 − dz² is +0.15, with z along the axis of Vzz. These counts move charge from anions to cations, so they compare only between sites with like neighbours, and to about 0.03 electron. A positive imbalance makes Vzz more positive, but uneven p orbitals, which aren't counted, often outweigh it.", "At Zn1, Zn2, C, N1 and N2, a coarser mesh of k-points may change the gradient by up to a quarter, or by 0.04 × 10²¹ V/m² where it is small.", "The remaining notes are on the crystal's structure and ground state.", "The magnetic order is undecided, since the lowest states are too close to rank with confidence."]}, "run_times": {"this_property": ["r²SCAN single point with electric field gradients, 2 runs (20 atoms, spin-polarised): 56 s (392 k-points) and 92 s (768 k-points) on 16 vCPUs (AMD EPYC).", "r²SCAN single point (20 atoms, 400 k-points, spin-polarised): 53 s on 16 vCPUs (AMD EPYC).", "Together these used 54 vCPU-minutes."]}}